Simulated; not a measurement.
{"formula": "ScPdPtAl", "space_group": "F-43m", "property": "plasma frequency and Fermi velocity", "method": {"name": "r²SCAN", "program": "The DFT code and BoltzTraP2 26.3.1", "known_error": "In our tests on 28 metals, its plasma frequencies missed the measured ones by 13% in the median and were mostly too high, most of all in the magnets Fe and FeSn, at 1.7 and 2.6 times the measured."}, "notes": ["BoltzTraP2 interpolated the bands from 120 irreducible k-points. The sums over the Fermi surface are at 300 K, without spin–orbit coupling. The plasma frequency is Drude's, unscreened. All electrons are taken to have one mean free path λ, which isn't calculated. Correlations that make electrons heavier are left out."], "structure": {"cell": {"a": 6.341}, "sites": [["Sc", "4a", 0, 0, 0], ["Pd", "4c", 0.25, 0.25, 0.25], ["Pt", "4d", 0.75, 0.75, 0.75], ["Al", "4b", 0.5, 0.5, 0.5]], "relaxed_in": "r²SCAN", "starting_structure": "a calculated one from the Open Quantum Materials Database"}, "values": {"plasma_frequency_eV": 6.01, "rms_fermi_velocity_1e5_m_per_s": 7.08, "resistivity_times_mean_free_path_1e-16_ohm_m2": 9.81}, "ground_state": {"method": "r²SCAN", "program": "dft", "energy_above_hull_meV_per_atom": 21, "magnetic_order": "none"}, "notes_on_the_results": {"notes": ["On their own k-mesh, these sums have 0.44 states per eV and atom at the Fermi level."]}, "run_times": {"this_property": ["r²SCAN single point with band energies, 3 runs (4 atoms, 9×9×9 k-mesh): from 8 s (bands at 56 k-points) to 13 s (bands at 320 k-points) on 4 vCPUs (AMD EPYC), summing to 31 s.", "BoltzTraP2, band interpolation and Boltzmann transport, 2 runs (4 atoms, 4 bands): 11 s (56 irreducible k-points) and 11 s (120 irreducible k-points) on 4 vCPUs (AMD EPYC).", "Together these used 3.5 vCPU-minutes."]}}